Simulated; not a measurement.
{"formula": "YCuSe2", "space_group": "P3m1", "property": "lattice thermal conductivity", "of": {"temperature_K": 300}, "method": {"name": "the phonons' Boltzmann equation with three-phonon, four-phonon and isotope scattering, and wave-like tunnelling between branches, on forces from r²SCAN", "program": "The DFT code, phono3py 4.13 and FourPhonon 1.3, with our own scripts for the force constants", "known_error": "In our test of r²SCAN near 300 K on 7 crystals with such strongly damped phonons, it was typically a factor of 1.4 from the measured value, and mostly too low."}, "notes": ["The crystal is taken as perfectly ordered, and any mixing of its elements on one kind of site, as in a solid solution, would usually lower the conductivity, and greatly if their masses differ widely.", "The conductivity is a mean over directions, for the perfect lattice as it is at 0 K, whether or not that survives to this temperature.", "The force constants were fitted to the forces in 150 randomly displaced supercells, with Born charges found by perturbation theory with r²SCAN.", "The strongest bonds set the cubic forces' share, which says little of a loosely held atom.", "The carriers' medians are weighted by the heat that each mode carries, and that of the free path needn't be the product of the other two. These medians follow whichever modes still carry the heat, so more scattering can raise them.", "Branches are counted from the lowest at each wavevector.", "The phonons' mesh has 3,971 wavevectors, and a listed mode's share of the heat is that of all its equivalent wavevectors together. The modes nearest Γ also stand for the longer waves that the mesh misses, so their shares, and those of the lowest frequencies, depend on the mesh.", "Tunnelling between branches is in the conductivity, and is left out of the shares of the heat and of the medians.", "An element's sites are numbered in the order in which the structure lists them.", "Wavevectors q are in the reciprocal axes of the conventional cell.", "The remaining notes are on the crystal's structure and ground state.", "r²SCAN puts Cu's and Ag's filled d levels too high, so such a compound's gap is typically 0.6 to 1.1 eV too narrow, and can close."], "caution": "Some of these results are doubtful; see the notes after them.", "structure": {"cell": {"a": 4.08, "c": 6.404}, "sites": [["Y", "1a", 0, 0, 0], ["Cu", "1b", "1/3", "2/3", 0.3844], ["Se", "1b", "1/3", "2/3", 0.7628], ["Se", "1c", "2/3", "1/3", 0.2737]], "relaxed_in": "r²SCAN", "starting_structure": "a calculated one from the Materials Project"}, "values": {"conductivity_W_per_m_K": 3.3, "conductivity_by_axis_W_per_m_K": {"a": 3.7, "b": 3.7, "c": 2.7}, "isotopically_pure_conductivity_W_per_m_K": 3.3, "conductivity_in_100_nm_grains_W_per_m_K": 2.0, "conductivity_by_axis_within_one_100_nm_grain_W_per_m_K": {"a": 2.3, "b": 2.3, "c": 1.4}, "frequency_below_which_heat_is_carried_in_100_nm_grains_cm-1": {"50%": 45, "90%": 93}, "percent_of_heat_by_the_lowest_three_branches_in_100_nm_grains": 89, "lattice_thermal_diffusivity_mm2_per_s": 1.9, "isochoric_heat_capacity_MJ_per_m3_K": 1.72, "heat_carriers": {"median_free_path_nm": 65, "median_speed_km_per_s": 2.2, "median_lifetime_ps": 26, "percent_of_heat_capacity_that_carries_half_the_heat": 0.71}, "frequency_below_which_heat_is_carried_cm-1": {"50%": 35, "90%": 72}, "percent_of_heat_by_frequency_cm-1": {"0 to 20": 22, "20 to 40": 37, "40 to 60": 24, "60 to 80": 9, "80 to 100": 3, "100 to 120": 1, "over 120": 4}, "percent_of_heat_by_branch": {"1": 40, "2": 34, "3": 20, "4": 1, "5": 2, "6": 1, "7 to 12": 4}, "modes_that_carry_the_most_heat": [{"branch": 1, "at": "q = (1/19, 0, 0)", "equivalent_wavevectors": 6, "frequency_cm-1": 10, "speed_km_per_s": 2.1, "lifetime_ps": 270, "percent_of_heat": 4.8}, {"branch": 2, "at": "q = (1/19, 0, 0)", "equivalent_wavevectors": 6, "frequency_cm-1": 13, "speed_km_per_s": 2.6, "lifetime_ps": 130, "percent_of_heat": 3.3}, {"branch": 1, "at": "q = (1/19, 0, 1/11)", "equivalent_wavevectors": 6, "frequency_cm-1": 14, "speed_km_per_s": 2.1, "lifetime_ps": 190, "percent_of_heat": 2.8}, {"branch": 3, "at": "q = (1/19, 0, 0)", "equivalent_wavevectors": 6, "frequency_cm-1": 23, "speed_km_per_s": 4.6, "lifetime_ps": 35, "percent_of_heat": 2.8}, {"branch": 2, "at": "q = (1/19, 0, 1/11)", "equivalent_wavevectors": 6, "frequency_cm-1": 18, "speed_km_per_s": 2.6, "lifetime_ps": 110, "percent_of_heat": 2.5}, {"branch": 2, "at": "q = (0, 1/19, 1/11)", "equivalent_wavevectors": 6, "frequency_cm-1": 18, "speed_km_per_s": 2.6, "lifetime_ps": 90, "percent_of_heat": 2.0}, {"branch": 1, "at": "q = (1/19, 1/19, 1/11)", "equivalent_wavevectors": 12, "frequency_cm-1": 23, "speed_km_per_s": 2.5, "lifetime_ps": 52, "percent_of_heat": 1.8}, {"branch": 3, "at": "q = (0, 1/19, 1/11)", "equivalent_wavevectors": 6, "frequency_cm-1": 28, "speed_km_per_s": 4.0, "lifetime_ps": 32, "percent_of_heat": 1.8}], "heat_capacity_weighted_anharmonic_linewidth_percent_of_frequency": 4.2, "cubic_forces_at_classical_thermal_displacements_percent_of_harmonic": 22, "four_phonon_percent_of_heat_carrying_phonons_scattering": 10, "tunnelling_percent_of_conductivity": 4}, "ground_state": {"method": "r²SCAN", "program": "dft", "energy_above_hull_meV_per_atom": 12, "magnetic_order": "none"}, "notes_on_the_results": {"notes": ["The conductivity would be 11% higher without four-phonon scattering, and 1% lower in the relaxation-time approximation.", "Our own correction for the longest sound waves, which phono3py's mesh samples poorly, gives 11% of the conductivity.", "The grains' walls are taken to scatter every phonon. The conductivity in grains includes 0.13 W/(m K) of tunnelling, which was calculated again with the walls' scattering added to the modes' widths. The values by axis within one grain include tunnelling.", "Tunnelling isn't calculated again for the mean values without four-phonon scattering and with one isotope of each element, but is held at 0.14 W/(m K).", "By the fitted force constants, the lowest optical mode at Γ is 79 cm⁻¹, moving the atoms mostly perpendicular to c, with 51% of its kinetic energy on Cu, 30% on Se (22% on Se1) and 19% on Y; and the lowest mode of the waves that double the cell, at A, is 34 cm⁻¹, moving the atoms mostly perpendicular to c, with 47% of its kinetic energy on Se (24% on Se2 and 23% on Se1), 28% on Y and 25% on Cu. Under 40 cm⁻¹ the fit can be off by tens of cm⁻¹, and can hide a weak instability. A mode can be low because its atoms are heavy, so these shares needn't show which atom is held most loosely.", "At 300 K its phonons are strongly damped. Heat then also shifts their frequencies, which is left out, and can change the value by a third or more.", "A separate calculation of its harmonic spectrum, by frozen waves, found no imaginary mode at its own wavevectors.", "The remaining notes are on the crystal's structure and ground state.", "Another structure of this formula, one built by analogy with a form of CuScSe₂, in space group C2/m, lies 9 meV per atom below the crystal."]}, "run_times": {"this_property": ["Drawing of randomly displaced supercells: 1 s on 4 vCPUs (AMD EPYC).", "r²SCAN single point, 24 runs: from 6 s (32 atoms, 12 k-points) to 76 s (32 atoms, 36 k-points) on 16 vCPUs, summing to 6.4 min.", "r²SCAN single point, 130 runs: from 16 s (20 atoms, 12 k-points) to 50 s (24 atoms, 18 k-points) on 4 vCPUs (Intel Xeon), summing to 62 min.", "r²SCAN DFPT permittivity and Born charges with their ground state (4 atoms, 240 k-points, further k-points of its own for the field's response): 57 s on 4 vCPUs (Intel Xeon).", "phono3py and FourPhonon, phonon Boltzmann transport with three-phonon scattering and randomly sampled four-phonon processes, after a fit of force constants to given forces (4 atoms, 3,971 three-phonon q-points): 3.8 min on 16 vCPUs (Intel Xeon).", "Together these used 6.9 vCPU-hours."]}}